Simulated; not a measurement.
{"fragment": "PO", "formula": "PO", "face": "NiSi(111)", "about": "Part of a survey of atoms and small clusters of C, B, Si and P, some with N or O, which a precursor or co-reactant might leave in the thermal atomic layer deposition of NiSi on itself. The slab was cut from the crystal at rev-vdW-DF2's lattice (a = 5.156, b = 3.364, c = 5.600 Å), and is 8.2 Å thick, with its lowest 57% of atoms held and Ni and Si outermost. In rev-vdW-DF2 it had the lowest surface energy, by only 1 to 3%, of 39 endings of 9 low-index faces that aren't polar, each in its smallest cell, at chemical potentials midway between those of the film's equilibria with its two neighbouring solids. In rev-vdW-DF2's tests of this slab with Cl, CO and an adatom, a finer k-mesh than the energies' moved an energy of adsorption by up to 0.01 eV (0.8%), a wider cell (where the site was the same) by 0.009 eV (0.7%), and more held layers by 0.03 eV (2.3%), where the percentages are of those energies' mean size.", "method": "Plane-wave PAW DFT. rev-vdW-DF2 made the structures and vibrations, from starts that learned potentials proposed, and r²SCAN+rVV10, optB88-vdW and RPBE are single points on those structures. optB88-vdW is close kin to rev-vdW-DF2, so their agreement shows little, and RPBE has no dispersion, so it binds large fragments too weakly. A star marks what is adsorbed. Each fragment is alone in its cell on a clean face, where a film that grows is crowded and rough. Energies are electronic, with no zero-point energy unless they say so. The slab is Ni42Si48, with its lowest 51 atoms held, in a cell of 1.16 nm² by 22.5 Å, with a dipole correction. Its k-mesh is 2×2 shifted for structures and 3×3 shifted for energies, which are extrapolated from a Gaussian smearing of 0.2 eV. Each energy had a search for lower electronic states. rev-vdW-DF2's also tested for a magnet, and the other methods have spin only where it found one. Free molecules and solids were relaxed in rev-vdW-DF2 too, in cells and meshes of their own, and each method has one cutoff for them and the slab. Atoms count as bonded within 1.22 times the sum of their covalent radii plus 0.1 Å, and hollows of different stacking aren't told apart. Wavenumbers are with the slab held still, so by the reduced mass the stretch of a bond to one of its atoms is too low, by up to about half where that atom is much the lighter.", "search": "The learned potential PET-MAD relaxed 40 starts, which were made by docking it at random sites. It then tried 16 changes to the lowest. Another learned potential relaxed 48 more starts. DFT relaxed 5 of the proposed structures.", "known_errors": ["Against 9 binding energies of H, O and small molecules on Ru, Rh and Ir, derived from measurements, the mean absolute error was 0.33 eV (29% of the mean size) in rev-vdW-DF2, 0.49 (43%) in r²SCAN+rVV10, 0.33 (29%) in optB88-vdW and 0.29 (25%) in RPBE. In rev-vdW-DF2, all of them were too strong. RPBE's error is mostly that of NH₃ and two alkanes, which it binds too weakly or not at all. In rev-vdW-DF2, 7 differences between them of over 0.2 eV (0.61 on average) were 25% off, and 100% had the right sign. So rev-vdW-DF2 missed our pass mark (0.2 eV and 25%, with differences under 50% off and 85% right in sign). Trends between faces are barely tested. No measured case had a halogen, a precursor or a large ligand, or was on Mo or a compound.", "No measured case had B, Si, P, a bare cluster or a C–C scission, and the error in an energy of formation grows with each atom.", "A random 75 early fragments were searched again, about three times as hard and from another seed. In rev-vdW-DF2 that found a state over 0.1 eV lower (3% of a mean formation energy) in 6 of them, by at most 0.8 eV. The larger ones among them had had about 50 to 65 starts on PET-MAD, where later ones have 112."], "formation_energy_eV": {"reaction": "H2O(g) + PH3(g) → PO* + 2.5 H2(g)", "rev-vdW-DF2": -1.74, "r²SCAN+rVV10": -1.87, "optB88-vdW": -1.81, "RPBE": -1.09, "range": "0.78 eV, 48% of their mean size (0.13 eV without RPBE)", "signs": "agree"}, "in_rev-vdW-DF2": {"bonded": "O to 1 Si; P to 2 Si", "bonds_to_the_slab_Å": {"O1–Si(s)": [1.7], "P2–Si(s)": [2.31, 2.37]}, "own_bonds_Å": {"O1–P2": 1.69}, "bader_charge_e": -1.32, "bader_charges_e": {"O1": -1.51, "P2": 0.19}, "work_function_eV": {"clean": 4.92, "with_it": 5.05}, "largest_move_of_a_slab_atom_Å": 0.24, "poses_and_their_eV_above_it_on_the_structures_mesh": [["O to 1 Si; P to 2 Si", 0.0], ["O to 1 Si; P to 1 Ni and 3 Si", 0.07], ["O to 1 Si; P to 1 Ni and 2 Si", 0.29], ["O to 1 Si; P to 1 Ni and 1 Si", 0.41], ["O to 1 Ni and 1 Si; P to 1 Ni and 2 Si", 0.46]], "structure_Å": "O1 0.00 0.00 1.49; P2 -1.35 -1.01 1.54; Si(s) 0.72 0.33 -0.01; Si(s) -2.50 -0.23 -0.30; Si(s) -0.71 -2.49 -0.19"}, "run_times": ["a search for a fragment's poses with the learned potential PET-MAD (92 atoms): 251 s on 16 vCPUs (Intel Xeon).", "relaxations with a learned potential, and not DFT (92 atoms): 9 s on one shared H100.", "rev-vdW-DF2 relaxation of a slab, 6 runs (90 to 92 atoms): 40 to 100 s each on 16 vCPUs (AMD EPYC, Intel Xeon).", "rev-vdW-DF2 single point on a slab, with a search for lower electronic states, 4 runs (90 to 92 atoms): 17 to 551 s each on 16 vCPUs (AMD EPYC, Intel Xeon).", "r²SCAN+rVV10 single point on a slab, with a search for lower electronic states, 2 runs (90 to 92 atoms): 106 to 692 s each on 16 vCPUs (AMD EPYC, Intel Xeon).", "optB88-vdW single point on a slab, with a search for lower electronic states, 2 runs (90 to 92 atoms): 37 to 45 s each on 16 vCPUs (AMD EPYC).", "RPBE single point on a slab, with a search for lower electronic states, 2 runs (90 to 92 atoms): 27 to 38 s each on 16 vCPUs (AMD EPYC).", "rev-vdW-DF2 force constants of an adsorbate by finite differences in the DFT code (92 atoms): 256 s on 16 vCPUs (AMD EPYC)."]}